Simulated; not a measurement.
{"formula": "CaGeO3", "space_group": "P-1", "property": "point defect", "of": {"defect": "Ge vacancy", "site": ["Ge", "2i", 0.2781, 0.7748, 0.4965]}, "method": {"name": "r²SCAN supercell at one k-point, searched from several starting structures in PBEsol, corrected for its size, and set against HSE06's band edges", "program": "VASP 6.6.1, with our DFT code for the band edges and the permittivity, and pydefect 0.10.1 for the correction"}, "notes": ["Each charge's spin was chosen at a k-point that splits degenerate levels, and in PBEsol unless another came close there, so a higher one may be the true one. Only the nearest neighbours are listed, so longer bonds may be left out.", "The remaining notes are on the crystal's structure and ground state.", "A crystal with this formula and space group has been made, but this one began from another, predicted structure, and needn't have the same arrangement of atoms.", "The gap in r²SCAN is typically 20 to 30% too narrow, by our tests."], "caution": "Some of these results are doubtful; see the notes after them.", "values": {"stable_charges": null, "transition_levels": null, "formation_energy_with_fermi_level_at_valence_band_top_eV": null, "formation_energy_with_fermi_level_in_mid_gap_eV": null}, "structure": {"cell": {"a": 6.835, "b": 6.846, "c": 9.399, "alpha": 84.84, "beta": 70.65, "gamma": 77.32}, "sites": [["Ca", "2i", 0.0652, 0.4325, 0.1678], ["Ca", "2i", 0.2436, 0.2746, 0.4924], ["Ca", "2i", 0.2821, 0.8932, 0.8681], ["Ge", "2i", 0.1505, 0.9091, 0.2162], ["Ge", "2i", 0.2781, 0.7748, 0.4965], ["Ge", "2i", 0.4786, 0.4427, 0.8093], ["O", "2i", 0.0288, 0.2451, 0.7408], ["O", "2i", 0.0905, 0.1015, 0.0964], ["O", "2i", 0.0947, 0.6247, 0.5651], ["O", "2i", 0.1984, 0.9793, 0.3776], ["O", "2i", 0.2246, 0.5455, 0.9171], ["O", "2i", 0.3617, 0.8837, 0.6165], ["O", "2i", 0.3737, 0.3717, 0.2286], ["O", "2i", 0.4096, 0.7788, 0.104], ["O", "2i", 0.4803, 0.358, 0.634]], "relaxed_in": "r²SCAN", "starting_structure": "a calculated one from the Alexandria database"}, "ground_state": {"method": "r²SCAN", "program": "our DFT code", "energy_above_hull_meV_per_atom": 21, "magnetic_order": "none"}, "notes_on_the_results": {"notes": ["Charges from +2 to −4 were calculated, in a supercell of 90 atoms whose images lie 10.7 Å apart. There, at one mean-value k-point, away from Γ, VASP relaxed 65 defect structures with PBEsol, and then, with r²SCAN, the best at each charge that the defect held. A relaxation stops, often at its first step in the second functional, once it is predicted to gain under 4 meV more in the first or 8 meV in the second, and that gain is counted. One that runs out of steps may have up to 50 meV left. The size correction (after Kumagai and Oba) uses a static permittivity of 8.3 to 14.5 by axis. Of three sites it is on the one that is lowest at a charge of −4, by 0.02 and 0.67 eV in PBEsol. Its other charges were started only there, and on another site its levels may differ.", "The band edges are HSE06's, by our DFT code, 5.2 eV apart. Aligned by the mean electrostatic potential, HSE06's valence-band top lies 0.78 eV below r²SCAN's, and its conduction-band bottom 0.32 eV above r²SCAN's, whose gap is 4.13 eV with the supercell's settings. Unless it is said below, a deep level stays put while those edges move, so its depth changes by that edge's shift.", "The defect's levels aren't settled, since at a charge of +2 and 0 a run didn't finish or didn't settle.", "The study goes on without counting those runs of the defect, so none of the numbers below is settled. As the Fermi level rises through the gap, the defect's charge goes from +2 to +1, then 0, then −1, then −2, then −3, then −4. (+2/+1) lies 1.06 eV above the valence-band top and 4.17 eV below the conduction-band bottom. (+1/0) lies 1.54 eV above the valence-band top and 3.68 eV below the conduction-band bottom. (0/−1) lies 2.22 eV above the valence-band top and 3.00 eV below the conduction-band bottom. (−1/−2) lies 3.09 eV above the valence-band top and 2.14 eV below the conduction-band bottom. (−2/−3) lies 3.43 eV above the valence-band top and 1.80 eV below the conduction-band bottom. (−3/−4) lies 3.57 eV above the valence-band top and 1.66 eV below the conduction-band bottom.", "At a charge of −4, one Ge atom nearby moves 1.4 Å, to lie between two empty sites, and then has 5 O at 1.84 to 1.95 Å. At a charge of −3, with one unpaired electron and 91% of the atoms' spin on two O, one Ge atom nearby moves 1.4 Å, to lie between two empty sites, and then has 5 O at 1.82 to 1.91 Å. At a charge of −2, one O atom nearby moves 1.8 Å, and then has 1 O at 1.48 Å, while one other O atom moves 0.9 Å away from the site. At a charge of −1, with one unpaired electron and 93% of the atoms' spin on two O, one O atom nearby moves 1.7 Å, and then has 1 O at 1.36 Å, while one other O atom moves 0.9 Å away from the site. At a charge of 0, with two unpaired electrons and 84% of the atoms' spin on two O, one O atom nearby moves 1.1 Å towards the site, and then has 1 O at 1.26 Å, while one other O atom moves 0.7 Å towards the site.", "Formation energy, not settled: 4.13 eV with the Fermi level in mid-gap (1.93 eV at the valence-band top and −4.07 eV at the conduction-band bottom), under the conditions of growth that favour the defect most, with a chemical potential, counted from the element at 0 K, of −3.45 eV for Ge, in equilibrium with O₂ gas at 1000 K and 1 bar, solid CaGe₂O₅ from the Materials Project and solid Ca₂GeO₄ from the Materials Project. Under the conditions that favour it least, it costs 3.45 eV more. Where the energy is below zero, the defect would form until it had moved the Fermi level. These energies put the crystal 12 meV per atom above its competing phases of other formulas, which is within the functional's error, so it is taken as level with them, which narrows the chemical potentials' range or fixes them.", "At a charge of 0 the defect can capture an electron from the conduction-band bottom, which frees 3.00 eV. Its luminescence isn't settled, since its levels aren't, so these numbers are only for information. The atoms then move, by 10.4 amu^½ Å in mass-weighted distance, and give 1.80 eV to phonons, so the emission peaks at 1.21 eV. Of that relaxation, 0.50 eV is the correction for the cell's size, mostly for the ions' polarisation beyond it. The motion and its forces are only those within the cell. By the forces that set off that motion, the phonons' mean energy is 81 meV, and so the Huang–Rhys factor is 22. That makes the band 0.90 eV wide at half its height in the cold, and 0.94 eV at 300 K. The two states' parabolas cross 0.20 eV up, which is the classical barrier to capture without light. Any error in HSE06's gap passes into these energies.", "At a charge of +2, +1 and 0 at least one starting structure didn't settle, or rearranged the whole cell, and is left out. At a charge of −2 or above, the vacancy's holes can bond the anions around it in many ways. So further starting structures brought those anions together, or moved one towards the empty site. The most promising new structures, if any, were also relaxed in r²SCAN, and count where it finds them clearly lower. A still lower one isn't ruled out.", "The remaining notes are on the crystal's structure and ground state.", "The crystal lies 21 meV per atom above another structure of this formula, one from the Materials Project in space group I4_1/a."], "on_the_method": {"known_error": "This sort of defect wasn't checked systematically, but donors' levels deeper than 0.1 eV were 0.4 eV from measured ones on average, and anion vacancies' 0.6 eV; formation energies were 0.5 eV off for Schottky and Frenkel pairs, nearly all in halides, and a like calculation of neutral oxygen vacancies was 0.8 eV off."}}, "run_times": {"this_property": ["Our DFT code, r²SCAN single point (30 atoms, 24 k-points): 34 s on 4 vCPUs (Intel Xeon).", "Our DFT code, HSE06 single point with band energies (30 atoms, 18 k-points, bands at 3 k-points): 4.2 min on 16 vCPUs (Intel Xeon).", "Our DFT code, r²SCAN single point with band energies (30 atoms, 60 k-points, bands at 4 k-points): 9 s on 16 vCPUs (AMD EPYC).", "Our DFT code, r²SCAN DFPT Γ-point phonons, permittivity and Born charges with their ground state (30 atoms, 24 k-points, further k-points of its own for the field's response): 79 s on 16 vCPUs (AMD EPYC).", "pydefect, finite-size charge corrections, 55 runs: 2 to 4 s each on 4 vCPUs, summing to 2.0 min.", "Its runs, timed or not, include those on the perfect crystal, and any on an element, but not those behind its hull of competing phases."]}}